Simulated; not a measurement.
{"formula": "CaEuAu2Bi2", "space_group": "P3m1", "property": "Mössbauer parameters", "of": {"nucleus": "151Eu"}, "method": {"name": "r²SCAN+rVV10", "program": "dft", "known_error": "In our tests its isomer shifts missed 26 measured ones by 1.3 mm/s on average, of a range of 14."}, "notes": ["The parameters are for atoms at rest. Velocities are for the γ ray of 21.54 keV. The coupling is eQVzz, for the ground level's tabulated quadrupole moment Q of +903 mb (Stone, IAEA, INDC(NDS)-0833, 2021).", "The isomer shift is against EuF₃, from the density at the nucleus by a straight line that is fitted to the measured shifts of 26 sites. It spreads the shifts of Eu(II) about half as widely again as they are measured. For Eu(III) it has held only in oxides and a fluoride. Beside Cl and Br, r²SCAN left that ion partly divalent, and its shift 4 mm/s too low. We haven't compared this nucleus's calculated couplings with measured ones.", "Spin–orbit coupling is left out, which can move the gradients at and beside Eu, Au and Bi. In our tests it moved some heavy elements' by next to nothing, and Bi's in Bi₂Se₃ by over half.", "The gradients are those of the magnetic state, whose order, uneven filling of the orbitals or slight distortion can give a site a gradient or an asymmetry that the structure's symmetry forbids.", "In a metal, Eu that is really trivalent or of intermediate valence can come out too nearly divalent, with a shift that is several mm/s too low.", "The remaining notes are on the crystal's structure and ground state.", "r²SCAN puts Eu's filled 4f levels too high, which narrows the gap of a compound of divalent Eu or closes it, and its volume can be 5% too small."], "caution": "The crystal's structure or ground state is in some doubt; see the notes after the results.", "values": {"sites": {"Eu": {"isomer_shift_mm_per_s": -10.9, "quadrupole_coupling_mm_per_s": 4.21, "Vzz_1e21_V_per_m2": 3.35, "asymmetry": 0, "Vzz_axis": "along c"}}}, "structure": {"cell": {"a": 4.811, "c": 7.871}, "sites": [["Ca", "1a", 0, 0, 0], ["Eu", "1a", 0, 0, 0.4971], ["Au", "1b", "1/3", "2/3", 0.1755], ["Au", "1c", "2/3", "1/3", 0.6934], ["Bi", "1b", "1/3", "2/3", 0.7797], ["Bi", "1c", "2/3", "1/3", 0.2724]], "relaxed_in": "r²SCAN+rVV10", "starting_structure": "a calculated one from the Open Quantum Materials Database"}, "ground_state": {"method": "r²SCAN+rVV10", "program": "dft", "energy_above_hull_meV_per_atom": 20, "magnetic_order": "ferromagnetic", "kind_of_order_is_decided_in_this_method": false}, "notes_on_the_results": {"notes": ["No hyperfine field is given, since in our tests at Eu and Gd its contact part was 3 to 8 times the whole measured field.", "The remaining notes are on the crystal's structure and ground state.", "The magnetic order is undecided, since the lowest states are too close to rank with confidence.", "Spin–orbit coupling takes the ground state's density of states at the Fermi level from 0.07 to 0.10 per eV per atom.", "r²SCAN+rVV10 can choose the wrong magnetic order in a metal."]}, "run_times": {"this_property": ["r²SCAN+rVV10 single point with electric field gradients, 2 runs (6 atoms, spin-polarised): 2.1 min (3,087 k-points) and 3.9 min (1,352 k-points) on 16 vCPUs (Intel Xeon)."]}}